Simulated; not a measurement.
{"formula": "Ba2InV3O11", "space_group": "P2_1/c", "property": "Bader charges", "method": {"name": "r²SCAN, with Bader's analysis of the density", "program": "our DFT code", "known_error": "In our tests on over 100 crystals, our DFT code's and VASP's mean charges of an element differed by 0.01 e in the median, and by about 0.3 e at most, in perchlorates, where our DFT code's match a calculation with all the electrons."}, "notes": ["Sites are numbered by element in the order of the structure's list, and are given only where an element's atoms differ by 0.05 e or more.", "A Bader charge is not an oxidation state: in a salt it's usually smaller, and in an alloy it also counts how the atoms share the space.", "Our own script averages the atoms' charges, and gives any maximum of the density on a bond between two like atoms of a non-metal or metalloid to those atoms.", "The remaining notes are on the crystal's structure and ground state.", "In our tests on thirteen oxides of pentavalent V, the gap in r²SCAN was from 13% narrower than the measured one to 30% wider, and more often wider."], "caution": "The crystal's structure or ground state is in some doubt; see the notes after the results.", "values": {"mean_charges_e": {"Ba": 1.68, "In": 2.05, "V": 2.24, "O": -1.1}, "charges_of_unlike_sites_e": {"O1": -1.06, "O2": -1.06, "O3": -1.04, "O4": -1.04, "O5": -1.17, "O6": -1.08, "O7": -1.12, "O8": -1.12, "O9": -1.04, "O10": -1.2, "O11": -1.2}, "mean_basin_volumes_Å3": {"Ba": 23.4, "In": 12.6, "V": 7.5, "O": 15.5}}, "structure": {"cell": {"a": 12.111, "b": 7.576, "c": 11.341, "beta": 103.51}, "sites": [["Ba", "4e", 0.0572, 0.2476, 0.3897], ["Ba", "4e", 0.2771, 0.7186, 0.9438], ["In", "4e", 0.4986, 0.5004, 0.7432], ["V", "4e", 0.1869, 0.0192, 0.1713], ["V", "4e", 0.1894, 0.0181, 0.6736], ["V", "4e", 0.4081, 0.2306, 0.9772], ["O", "4e", 0.1132, 0.561, 0.7667], ["O", "4e", 0.1164, 0.5639, 0.0419], ["O", "4e", 0.1263, 0.5571, 0.5344], ["O", "4e", 0.1296, 0.5595, 0.2803], ["O", "4e", 0.1625, 0.2493, 0.666], ["O", "4e", 0.2914, 0.1444, 0.448], ["O", "4e", 0.3257, 0.5462, 0.7168], ["O", "4e", 0.3285, 0.5452, 0.1981], ["O", "4e", 0.3714, 0.0216, 0.9705], ["O", "4e", 0.4889, 0.236, 0.366], ["O", "4e", 0.4907, 0.2326, 0.6271]], "relaxed_in": "r²SCAN", "starting_structure": "a calculated one from the Materials Project"}, "ground_state": {"method": "r²SCAN", "program": "our DFT code", "energy_above_hull_meV_per_atom": 16, "magnetic_order": "none"}, "notes_on_the_results": {"notes": ["The remaining notes are on the crystal's structure and ground state.", "Started from a learned potential's guess instead, DFT relaxes the crystal into another form, with space group P2_1/c and 14.76 Å³ per atom, which is 17 meV per atom lower, and which the energy above the hull doesn't count."]}, "run_times": {"this_property": ["Our DFT code, r²SCAN single point with Bader charges (68 atoms, 36 k-points): 85 s on 16 vCPUs (Intel Xeon)."]}}